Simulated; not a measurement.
{"material": "amorphous SiO₂/largely crystalline HfO₂ with an oxide layer of 75% Zr and 25% Sn", "family": "dipole layers between amorphous silica and largely crystalline hafnia", "design": {"dopant": "Zr", "codopant": "Sn", "share": 25}, "added_cations_1e14_per_cm2": {"Sn": 1.81, "Zr": 5.44}, "method": "Learned potentials made this structure. NEP89 quenched the two films, and PET-MAD relaxed them, and then, with every mass set to 25 u, melted the middle of the stack at 5000 K, held it at 3200 K for 4.5 ps, cooled it to 1400 K in 9 ps and then to 100 K, and relaxed it. r²SCAN at 500 eV (PAW, Γ point, dipole correction) then relaxed it for up to 12 steps, towards 0.12 eV/Å. Atoms tagged 0 stayed where the potentials put them, and those tagged 2 moved as one body. The undoped stacks' and crystalline oxides' values were calculated beforehand in the DFT code, with the same PAW files. A threshold shift is the vacuum step of a blank, which is the same stack with a layer of HfO₂, less this stack's.", "check_against_measurements": "This method missed its check: for six elements, differences between mean shifts were 0.32 V off, where 0.25 was allowed and predicting no change gives 0.44. That supports a large change's direction, and not its size. The other quantities are unchecked. No measured shift was compared for Sn. No measured shift was compared for Zr.", "limits": "There is no silicon channel, gate metal or fixed charge, and the layer was put at the interface by hand. The potentials have no explicit long-range electrostatics. PET-MAD's energies favour large dipoles more than r²SCAN's do, so it probably exaggerates differences between layers. The slab's free faces can set its gap. The melt's height is fixed by an assumed volume for each oxide, which the added thickness mostly repeats.", "note": "This is one small glass. Its step scatters from glass to glass by 0.6 to 1.2 V, depending on the layer, so only the mean of many is a prediction. A state's shares are as the DFT code divides it among the atoms, and another division would give other shares.", "zero_of_the_shifts": "The blank only adds HfO₂ to HfO₂, which should shift nothing, yet its vacuum step lies 0.26 ± 0.05 V from that of the stack with no layer, for an unknown cause. So the zero of these shifts is unsure by about that much, and those from the blank were mostly more negative than the measured ones. This layer's mean shift is negative from the blank and positive from the stack with no layer, so the calculation doesn't show which way it moves a threshold.", "threshold_shift_of_all_cells_V": {"mean": -0.15, "standard_error": 0.069, "cells": 124, "mean_from_the_stack_with_no_layer": 0.107}, "r2SCAN": {"vacuum_step_hafnia_less_silica_eV": -1.962, "slab_gap_eV": 2.928, "highest_filled_state_shares": {"O": 0.95, "Si": 0.04, "Hf": 0.0, "Zr": 0.0, "Sn": 0.01}, "lowest_empty_state_shares": {"O": 0.39, "Si": 0.0, "Hf": 0.15, "Zr": 0.4, "Sn": 0.05}, "threshold_shift_V": 1.508, "largest_force_left_eV_per_angstrom": 0.093, "dopants": {"Sn": {"effective_coordination_number": 5.22, "oxygen_bond_angstrom": 2.055, "share_of_its_oxygens_on_Si": 0.27, "share_of_its_oxygens_on_Hf": 0.73}, "Zr": {"effective_coordination_number": 5.95, "oxygen_bond_angstrom": 2.127, "share_of_its_oxygens_on_Si": 0.04, "share_of_its_oxygens_on_Hf": 0.89}}, "Si_O_Si_bridges": 45, "oxygens_on_one_Si": 7, "O_O_bonds": 0}, "structure_from_the_learned_potentials": {"cell_angstrom": [10.5, 10.5, 30.0], "elements": "O O Si Si Si O O O Si O O Si O O Si O Si O Si Si O O O O O Si O Si O O O O Si O Si Si O O Si O O O O Si O O O O O O Si O O Si O O O O O O Si O Si O Si Si O O O Si Si O O O O O O O Hf O O Hf O Hf O Hf Hf O Hf O Hf Hf O O Hf O O O Hf O O O O O O Hf O O Hf O O Hf O O Hf O Hf O Hf O Hf Hf Hf O Hf O Hf O O O Hf O O O O O O O O O Hf O O Hf O Zr O O O Sn O Zr O Zr O O O O O Zr Zr O Zr O O O Sn O", "tags": "111000111001100110111010000111100000001000100111101011110011111010111000221111211121221112211211222122211221112111112111122122111212121122111112111111111111111111111111", "positions_angstrom": [[7.16, 6.511, 11.96], [9.338, 0.617, 11.112], [0.78, 6.437, 11.357], [5.177, 0.056, 7.204], [10.236, 8.836, 7.59], [8.065, 0.122, 8.903], [6.202, 5.61, 14.006], [1.463, 10.409, 10.849], [6.11, 1.922, 12.544], [1.141, 4.42, 7.984], [4.697, 5.555, 6.024], [1.186, 3.331, 11.867], [7.696, 1.559, 13.013], [2.021, 5.082, 5.619], [1.091, 3.98, 6.417], [1.187, 7.868, 12.09], [4.766, 8.069, 11.193], [6.965, 6.523, 7.167], [9.007, 9.927, 10.061], [4.926, 5.302, 9.794], [1.177, 6.401, 9.772], [5.476, 10.496, 8.767], [7.998, 6.765, 9.523], [4.266, 1.364, 6.805], [8.49, 2.088, 7.174], [3.159, 6.142, 6.149], [2.283, 10.496, 5.834], [5.27, 0.316, 10.315], [1.312, 4.973, 11.918], [1.724, 2.568, 10.505], [4.961, 6.936, 10.045], [9.384, 10.019, 6.794], [2.674, 8.983, 6.347], [4.204, 9.258, 6.925], [2.622, 1.268, 6.817], [8.585, 3.684, 6.831], [8.774, 4.814, 8.011], [2.877, 6.382, 7.737], [2.244, 1.096, 10.026], [6.706, 0.15, 6.598], [2.934, 7.616, 5.466], [1.292, 8.655, 7.179], [4.894, 1.134, 13.279], [8.154, 0.487, 7.325], [1.854, 2.555, 6.239], [8.409, 8.765, 11.027], [3.329, 4.867, 9.705], [5.666, 9.408, 11.026], [5.826, 4.72, 10.991], [9.471, 7.399, 7.397], [5.915, 7.238, 13.934], [7.084, 4.106, 6.24], [8.206, 4.491, 13.113], [9.298, 1.629, 12.369], [6.193, 1.471, 10.977], [4.9, 7.578, 12.738], [10.009, 3.853, 5.984], [5.543, 4.683, 8.387], [3.278, 8.635, 11.038], [9.688, 6.436, 11.5], [8.316, 7.14, 11.052], [7.279, 8.111, 14.072], [2.066, 9.27, 11.895], [2.164, 1.002, 8.377], [6.679, 4.895, 12.469], [2.068, 5.464, 8.8], [10.093, 2.955, 11.874], [3.778, 0.914, 10.485], [5.93, 3.445, 12.925], [8.352, 6.4, 8.03], [6.032, 5.204, 6.914], [10.206, 9.215, 9.171], [9.337, 3.263, 22.89], [1.831, 10.124, 22.271], [2.062, 1.682, 20.764], [9.861, 3.458, 18.779], [9.686, 6.35, 18.722], [4.438, 6.621, 18.918], [3.274, 8.524, 22.72], [9.666, 9.913, 15.309], [7.573, 4.273, 20.814], [0.386, 6.876, 17.127], [9.916, 8.608, 24.534], [5.982, 3.456, 21.887], [1.862, 1.529, 24.196], [3.043, 1.488, 22.533], [3.103, 1.372, 14.09], [4.931, 5.625, 21.644], [0.471, 3.035, 16.902], [4.091, 3.306, 22.686], [8.649, 1.345, 22.685], [0.659, 10.449, 20.576], [1.644, 8.59, 16.974], [6.773, 4.68, 23.43], [6.019, 10.356, 21.518], [1.93, 3.039, 18.635], [9.728, 6.958, 22.649], [7.175, 7.671, 24.461], [5.899, 6.544, 23.509], [7.492, 1.14, 20.756], [9.842, 10.099, 22.395], [1.467, 3.48, 22.396], [1.943, 8.576, 24.35], [6.786, 2.144, 22.977], [7.169, 5.237, 16.939], [0.588, 6.85, 24.11], [1.685, 6.74, 22.411], [4.45, 3.508, 18.855], [8.502, 8.255, 19.117], [5.134, 7.381, 15.345], [1.854, 4.955, 24.419], [6.087, 9.989, 17.523], [4.394, 4.978, 16.824], [4.098, 2.346, 15.646], [8.439, 1.355, 15.156], [7.173, 6.6, 19.283], [8.682, 5.168, 22.651], [2.461, 10.349, 19.122], [0.778, 3.378, 20.412], [9.356, 6.62, 15.654], [0.819, 6.693, 20.547], [2.986, 5.1, 22.71], [0.474, 3.312, 24.09], [4.757, 1.535, 20.903], [8.344, 8.467, 23.056], [9.858, 1.347, 24.378], [0.434, 10.266, 16.848], [10.156, 5.059, 20.992], [7.298, 2.966, 18.396], [7.342, 10.261, 23.054], [5.744, 7.253, 20.549], [9.878, 5.138, 24.431], [2.258, 4.967, 20.49], [5.359, 8.316, 22.272], [7.346, 6.729, 22.053], [2.87, 8.092, 20.78], [3.904, 6.691, 23.771], [4.27, 10.448, 22.958], [4.557, 8.716, 17.334], [7.581, 8.82, 20.859], [8.144, 4.745, 18.912], [5.247, 9.229, 19.78], [7.106, 10.432, 15.842], [0.65, 10.197, 23.984], [10.44, 0.362, 18.757], [3.146, 8.51, 18.728], [9.417, 1.542, 16.928], [9.673, 8.579, 17.44], [7.8, 10.198, 18.578], [8.367, 8.47, 15.651], [9.994, 1.697, 20.861], [3.028, 4.947, 18.4], [1.474, 1.392, 16.146], [5.458, 3.127, 16.787], [9.931, 1.338, 13.812], [5.076, 1.178, 17.862], [9.745, 3.781, 15.6], [2.084, 2.696, 13.091], [7.161, 8.095, 17.267], [5.572, 6.683, 17.094], [3.617, 1.689, 19.223], [2.411, 10.1, 13.272], [8.596, 1.528, 19.086], [1.812, 6.809, 18.744], [1.364, 4.999, 17.005], [7.113, 2.924, 15.534], [8.127, 4.812, 15.064], [10.413, 8.51, 20.199]]}, "structure_after_r2SCAN": {"cell_angstrom": [10.5, 10.5, 30.0], "elements": "O O Si Si Si O O O Si O O Si O O Si O Si O Si Si O O O O O Si O Si O O O O Si O Si Si O O Si O O O O Si O O O O O O Si O O Si O O O O O O Si O Si O Si Si O O O Si Si O O O O O O O Hf O O Hf O Hf O Hf Hf O Hf O Hf Hf O O Hf O O O Hf O O O O O O Hf O O Hf O O Hf O O Hf O Hf O Hf O Hf Hf Hf O Hf O Hf O O O Hf O O O O O O O O O Hf O O Hf O Zr O O O Sn O Zr O Zr O O O O O Zr Zr O Zr O O O Sn O", "tags": "111000111001100110111010000111100000001000100111101011110011111010111000221111211121221112211211222122211221112111112111122122111212121122111112111111111111111111111111", "positions_angstrom": [[7.097, 6.489, 11.939], [9.351, 0.572, 11.139], [0.718, 6.374, 11.329], [5.177, 0.056, 7.204], [10.236, 8.836, 7.59], [8.065, 0.122, 8.903], [5.919, 5.476, 13.848], [1.413, 10.417, 10.818], [6.134, 1.886, 12.38], [1.141, 4.42, 7.984], [4.697, 5.555, 6.024], [1.185, 3.281, 11.856], [7.671, 1.562, 12.92], [2.021, 5.082, 5.619], [1.091, 3.98, 6.417], [1.181, 7.797, 12.03], [4.616, 8.016, 11.013], [6.965, 6.523, 7.167], [8.995, 9.91, 10.057], [4.88, 5.312, 9.724], [1.126, 6.363, 9.755], [5.476, 10.496, 8.767], [7.984, 6.761, 9.516], [4.266, 1.364, 6.805], [8.49, 2.088, 7.174], [3.159, 6.142, 6.149], [2.283, 10.496, 5.834], [5.212, 0.277, 10.298], [1.255, 4.921, 11.907], [1.629, 2.56, 10.445], [4.958, 6.945, 9.861], [9.384, 10.019, 6.794], [2.674, 8.983, 6.347], [4.204, 9.258, 6.925], [2.622, 1.268, 6.817], [8.585, 3.684, 6.831], [8.774, 4.814, 8.011], [2.877, 6.382, 7.737], [2.202, 1.1, 10.005], [6.706, 0.15, 6.598], [2.934, 7.616, 5.466], [1.292, 8.655, 7.179], [5.077, 0.928, 13.143], [8.154, 0.487, 7.325], [1.854, 2.555, 6.239], [8.372, 8.75, 11.023], [3.298, 4.859, 9.714], [5.523, 9.361, 11.046], [5.763, 4.732, 10.912], [9.471, 7.399, 7.397], [5.338, 7.015, 13.828], [7.084, 4.106, 6.24], [8.007, 4.388, 13.053], [9.317, 1.499, 12.459], [6.217, 1.422, 10.837], [4.52, 7.334, 12.492], [10.009, 3.853, 5.984], [5.543, 4.683, 8.387], [3.148, 8.595, 10.707], [9.632, 6.411, 11.514], [8.26, 7.118, 11.049], [6.54, 8.058, 14.076], [2.025, 9.176, 11.719], [2.164, 1.002, 8.377], [6.56, 4.866, 12.354], [2.068, 5.464, 8.8], [10.136, 2.841, 12.098], [3.734, 0.93, 10.536], [5.769, 3.363, 12.758], [8.352, 6.4, 8.03], [6.032, 5.204, 6.914], [10.206, 9.215, 9.171], [8.623, 2.762, 22.745], [1.118, 9.623, 22.126], [1.367, 1.192, 20.617], [9.211, 2.978, 18.673], [9.061, 5.866, 18.554], [3.803, 6.167, 18.755], [2.56, 8.023, 22.574], [9.081, 9.508, 15.159], [6.871, 3.783, 20.655], [-0.206, 6.413, 16.973], [9.202, 8.107, 24.389], [5.251, 2.982, 21.712], [1.148, 1.028, 24.051], [2.329, 0.986, 22.388], [3.237, 1.166, 13.726], [4.236, 5.132, 21.494], [-0.115, 2.606, 16.867], [3.377, 2.805, 22.54], [7.935, 0.844, 22.54], [-0.026, 9.957, 20.434], [1.006, 8.11, 16.837], [6.059, 4.179, 23.285], [5.306, 9.867, 21.372], [1.297, 2.629, 18.565], [9.014, 6.456, 22.504], [6.461, 7.17, 24.316], [5.185, 6.043, 23.364], [6.806, 0.618, 20.594], [9.128, 9.598, 22.249], [0.753, 2.978, 22.251], [1.229, 8.074, 24.204], [6.061, 1.647, 22.77], [6.531, 4.781, 16.826], [-0.126, 6.349, 23.964], [0.972, 6.238, 22.266], [3.813, 3.052, 18.827], [7.849, 7.784, 18.974], [4.394, 6.897, 15.134], [1.141, 4.454, 24.274], [5.45, 9.558, 17.355], [3.831, 4.473, 16.733], [3.777, 1.833, 15.514], [7.952, 0.96, 15.02], [6.547, 6.131, 19.157], [7.968, 4.666, 22.506], [1.77, 9.853, 19.001], [0.097, 2.896, 20.289], [8.721, 6.227, 15.528], [0.145, 6.207, 20.384], [2.272, 4.599, 22.565], [-0.24, 2.811, 23.945], [4.036, 1.019, 20.758], [7.631, 7.966, 22.911], [9.144, 0.846, 24.233], [-0.155, 9.842, 16.749], [9.445, 4.576, 20.831], [6.668, 2.502, 18.24], [6.628, 9.76, 22.909], [5.087, 6.777, 20.405], [9.164, 4.637, 24.286], [1.568, 4.508, 20.376], [4.645, 7.814, 22.127], [6.637, 6.238, 21.916], [2.171, 7.601, 20.644], [3.19, 6.19, 23.626], [3.556, 9.947, 22.812], [3.922, 8.255, 17.173], [6.867, 8.318, 20.711], [7.523, 4.303, 18.795], [4.548, 8.725, 19.644], [6.539, 10.143, 15.8], [-0.064, 9.696, 23.839], [9.731, -0.153, 18.649], [2.513, 8.051, 18.592], [8.83, 1.104, 16.812], [9.04, 8.132, 17.309], [7.134, 9.709, 18.452], [7.79, 8.083, 15.556], [9.305, 1.209, 20.731], [2.426, 4.494, 18.302], [0.945, 0.958, 16.43], [5.019, 2.711, 16.747], [9.734, 1.031, 13.939], [4.464, 0.731, 17.793], [9.18, 3.426, 15.598], [2.171, 2.617, 12.978], [6.508, 7.631, 17.096], [4.899, 6.251, 16.894], [2.928, 1.224, 19.055], [2.501, 9.904, 13.108], [7.94, 1.034, 18.96], [1.174, 6.356, 18.612], [0.818, 4.56, 16.896], [6.614, 2.548, 15.39], [7.613, 4.438, 14.981], [9.717, 8.015, 20.073]]}, "run_times": ["melt and quench of 2 cells with the learned potential PET-MAD, 64 runs (168 atoms): 4,384 to 7,392 s each on 4 vCPUs (AMD EPYC).", "r²SCAN relaxation, 128 runs (168 atoms): 112 to 1,447 s each on 16 vCPUs (AMD EPYC, Intel Xeon).", "HSE06 single point, 4 runs (168 atoms): 461 to 690 s each on 16 vCPUs (AMD EPYC, Intel Xeon)."]}